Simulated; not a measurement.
{"formula": "RbK2SnSb3", "space_group": "Cm", "property": "Bader charges", "method": {"name": "r²SCAN+rVV10, with Bader's analysis of the density", "program": "our DFT code", "known_error": "In our tests on over 100 crystals, our DFT code's and VASP's mean charges of an element differed by 0.01 e in the median, and by about 0.3 e at most, in perchlorates, where our DFT code's match a calculation with all the electrons."}, "notes": ["Sites are numbered by element in the order of the structure's list, and are given only where an element's atoms differ by 0.05 e or more.", "A Bader charge is not an oxidation state: in a salt it's usually smaller, and in an alloy it also counts how the atoms share the space.", "Our own script averages the atoms' charges, and gives any maximum of the density on a bond between two like atoms of a non-metal or metalloid to those atoms.", "Electrons between the atoms, as in an electride, count as an atom's unless the density has a maximum there.", "The values leave out spin–orbit coupling."], "caution": "The crystal's structure or ground state is in some doubt; see the notes after the results.", "structure": {"cell": {"a": 17.741, "b": 4.305, "c": 7.076, "beta": 96.59}, "sites": [["Rb", "2a", 0, 0, 0], ["K", "2a", 0.2897, 0, 0.7381], ["K", "2a", 0.703, 0, 0.2461], ["Sn", "2a", 0.0862, 0, 0.4903], ["Sb", "2a", 0.3663, 0, 0.2523], ["Sb", "2a", 0.6276, 0, 0.7503], ["Sb", "2a", 0.9207, 0, 0.5009]], "relaxed_in": "r²SCAN+rVV10", "starting_structure": "a calculated one, made by putting other elements into a structure from the Materials Project or the Crystallography Open Database and relaxing it with the learned potential PET-OMat"}, "values": {"mean_charges_e": {"Rb": 0.72, "K": 0.76, "Sn": -0.07, "Sb": -0.72}, "charges_of_unlike_sites_e": {"Sb1": -0.73, "Sb2": -1.04, "Sb3": -0.39}, "mean_basin_volumes_Å3": {"Rb": 31.0, "K": 24.9, "Sn": 38.6, "Sb": 49.7}}, "ground_state": {"method": "r²SCAN+rVV10", "program": "our DFT code", "energy_above_hull_meV_per_atom": 18, "magnetic_order": "none"}, "notes_on_the_results": {"notes": ["The remaining notes are on the crystal's structure and ground state.", "The ground state's bands, in r²SCAN+rVV10, touch or overlap only slightly, and that functional can close a real gap."]}, "run_times": {"this_property": ["Our DFT code, r²SCAN+rVV10 single point with Bader charges (7 atoms, 162 k-points): 46 s on 4 vCPUs (Intel Xeon)."]}}